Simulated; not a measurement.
{"formula": "In3IBr2", "space_group": "I4/mmm", "property": "relaxed structure and formation energy", "method": {"name": "r²SCAN+rVV10", "program": "our DFT code"}, "notes": ["A learned potential took the relaxation's first steps, and DFT finished it. No distortion of lower symmetry was looked for, except any that an order of spins or orbitals brings, so the crystal may be unstable against one.", "The values with spin–orbit coupling rest on a further run, with no atom moved. All the others leave it out. In our tests on six compounds, our DFT code and VASP differed by 0.01 eV per atom on average in the coupling's effect on the formation energy.", "The hull is built from a list of measured and predicted phases of these elements, in the same method. Most of those were relaxed by a learned potential and then loosely by DFT, which in a few left the potential's cell as it was.", "A label such as In1 counts that element's sites, in the structure's order.", "The formation energy is relative to fcc In, solid I₂ and solid Br₂.", "Our list of phases has no other structure of this formula, so none was compared."], "caution": "Some of these results are doubtful; see the notes after them.", "structure": {"cell": {"a": 4.722, "c": 19.942}, "sites": [["In", "2a", 0, 0, 0], ["In", "4e", 0, 0, 0.3282], ["I", "2b", 0, 0, 0.5], ["Br", "4e", 0, 0, 0.1639]], "relaxed_in": "r²SCAN+rVV10", "before_relaxation": {"source": "a calculated one from the Alexandria database", "space_group": "I4/mmm", "cell": {"a": 4.993, "c": 20.004}, "sites": [["In", "2a", 0, 0, 0], ["In", "4e", 0, 0, 0.3276], ["I", "2b", 0, 0, 0.5], ["Br", "4e", 0, 0, 0.1661]]}}, "values": {"formation_energy_eV_per_atom": -0.586, "energy_above_hull_meV_per_atom": 82, "cohesive_energy_eV_per_atom": 2.65, "band_gap_eV": 0.89, "gap_is_direct": true, "least_direct_gap_eV": 0.89, "density_g_per_cm3": 4.71, "volume_Å3_per_atom": 37.05, "magnetic_order": "none", "formation_energy_with_spin_orbit_eV_per_atom": -0.575, "band_gap_with_spin_orbit_eV": 0.86, "least_direct_gap_with_spin_orbit_eV": 0.86, "dimensions_of_bonding": 3, "is_polar": false, "nearest_neighbours_Å": {"In–Br": 3.27, "In–I": 3.34}, "neighbours": {"In1": "2 Br at 3.27 Å and 4 I at 3.34 Å [InBr₂I₄ octahedron]", "In2": "5 Br (1 at 3.28 and 4 at 3.34 Å) and 1 I at 3.43 Å [InBr₅I octahedron]", "I": "6 In (4 at 3.34 and 2 at 3.43 Å)", "Br": "6 In (1 at 3.27, 1 at 3.28 and 4 at 3.34 Å)"}, "lowest_mixture_of_other_formulas": [{"formula": "InBr", "space_group": "Cmcm", "share_of_atoms": 0.667, "formation_energy_eV_per_atom": -0.741, "structure_is_from": "the Materials Project"}, {"formula": "InI", "space_group": "Cmcm", "share_of_atoms": 0.333, "formation_energy_eV_per_atom": -0.522, "structure_is_from": "the Materials Project"}], "energy_above_that_mixture_meV_per_atom": 82}, "notes_on_the_results": {"notes": ["Through its 4 I and 2 Br, In1 shares edges with 12 In, and corners with 6 In (In–Br/I–In 180°). Through its 1 I and 5 Br, In2 shares edges with 12 In, and corners with 6 In (In–Br/I–In 175 to 180°).", "No moments survive from a start with parallel spins.", "The band gap is direct, at the zone-boundary point k = (0.5, 0, 0.5). Here k is in the reciprocal axes of the conventional cell.", "At its size, the gap in r²SCAN+rVV10 is typically 20 to 40% too narrow, by our tests, and can be under half the real one."], "on_the_method": {"known_error": "On compounds with a large volume per atom in our tests, it missed measured formation enthalpies by 0.06 eV per atom and volumes by 1.7% on average. Its competing phases and elements may have used any of our builds. Put on one zero, their energies agreed within 0.13 meV per atom in nine of ten, but about one magnetic run in fifty ended in another state."}}, "run_times": {"relaxation_and_ground_state": ["The learned potential PET-MAD, first guess at the structure, which DFT may not use (6 atoms): 18 s on 4 vCPUs (AMD EPYC).", "Our DFT code, r²SCAN+rVV10 single point, 2 runs (6 atoms): 7 s (25 k-points) and 11 s (75 k-points, spin-polarised) on 4 vCPUs (Intel Xeon).", "Our DFT code, r²SCAN+rVV10 relaxation (6 atoms, 75 k-points, 6 steps): 12 s on 4 vCPUs (Intel Xeon).", "Our DFT code, r²SCAN+rVV10 relaxation (6 atoms, 243 k-points, 4 steps): 5 s on 16 vCPUs (AMD EPYC).", "Our DFT code, r²SCAN+rVV10 single point with band energies, 2 runs (6 atoms, 75 k-points): 14 s (bands at 18 k-points) and 16 s (bands at 50 k-points) on 4 vCPUs (Intel Xeon).", "Our DFT code, r²SCAN+rVV10+SOC single point with band energies (6 atoms, 25 k-points, bands at 7 k-points): 14 s on 4 vCPUs (Intel Xeon).", "Together these used 7.5 vCPU-minutes."]}}